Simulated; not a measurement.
{"formula": "AgCd2InSe4", "space_group": "I-42m", "property": "surface energy and band edges", "of": {"face": "(0 0 1)", "termination": "half a plane of Cd, with 2 Se at 1.52 Å beneath it as cut"}, "method": {"name": "r²SCAN+rVV10 on a slab, with HSE06 for the band edges that are marked so", "program": "dft", "known_error": "In our tests on ten faces, ionisation energies were on average 0.4 eV off in HSE06 and 0.8 in r²SCAN, and up to 1.1 and 1.7 too low (MgO), and seven faces' affinities 0.3 and 0.4 eV off on average, and up to 0.9 and 1.2; the surface energy is untested."}, "notes": ["The cut leaves half of one plane on each side, and a face that ends in a whole plane can have very different values.", "The cut breaks 10.7 Cd–Se (2.64 Å) bonds per nm², for the two new faces together.", "The slab is bare and stoichiometric. A learned potential (PET-OMat) chose its cut and starting positions, from which r²SCAN+rVV10 relaxed it, with its middle held. A reconstruction may have been missed.", "The remaining notes are on the crystal's structure and ground state.", "r²SCAN+rVV10 puts Cu's and Ag's filled d levels too high, so such a compound's gap is typically 0.6 to 1.1 eV too narrow, and can close."], "caution": "Some of these results are doubtful; see the notes after them.", "structure": {"cell": {"a": 6.115, "c": 11.978}, "sites": [["Ag", "2a", 0, 0, 0], ["Cd", "4d", 0, 0.5, 0.25], ["In", "2b", 0, 0, 0.5], ["Se", "8i", 0.2468, 0.2468, 0.3769]], "relaxed_in": "r²SCAN+rVV10", "starting_structure": "a calculated one from the Alexandria database", "slab": {"atoms": 32, "thickness_A": 24.0, "surface_cell": {"a": 6.12, "b": 6.12, "gamma": 90.0}}}, "values": {"surface_energy_J_per_m2": 0.54, "ionisation_energy_eV": 5.45, "electron_affinity_eV": 4.8, "ionisation_energy_hse06_eV": 5.77, "electron_affinity_hse06_eV": 4.58, "gap_at_face_eV": 0.64, "tensile_surface_stress_averaged_over_directions_N_per_m": 0.2, "outer_atoms_move_out_from_slab_middle_A": {"Cd": -1.4}}, "ground_state": {"method": "r²SCAN+rVV10", "program": "dft", "energy_above_hull_meV_per_atom": 1, "magnetic_order": "none"}, "notes_on_the_results": {"notes": ["Relaxing moves Cd atoms by up to 1.4 Å, so the values are of a face that has rearranged, and may no longer end as it was cut."]}, "run_times": {"this_property": ["The learned potential PET-OMat, first guess at the structure, which DFT may not use (8 atoms): 7 s on 4 vCPUs (Intel Xeon).", "The learned potential PET-OMat, screening and relaxations of candidate slabs, 3 runs (at most 128 atoms): from 60 s (1 face) to 3.0 min (13 faces) on 16 vCPUs (Intel Xeon), summing to 5.3 min.", "r²SCAN+rVV10 single point, 6 runs (cell with vacuum): from 25 s (32 atoms, 25 k-points) to 1.9 min (64 atoms, 15 k-points) on 16 vCPUs (AMD EPYC), summing to 5.2 min.", "r²SCAN+rVV10 single point, 7 runs: from 16 s (8 atoms, 150 k-points) to 79 s (24 atoms, 16 k-points, cell with vacuum) on 4 vCPUs, summing to 5.2 min.", "r²SCAN+rVV10 relaxation in a fixed cell (24 atoms, 9 k-points, cell with vacuum, 5 steps): 2.9 min on 4 vCPUs (Intel Xeon Platinum 8488C).", "r²SCAN+rVV10 relaxation in a fixed cell, 4 runs (cell with vacuum): from 30 s (32 atoms, 16 k-points, 2 steps) to 1.8 min (64 atoms, 8 k-points, 5 steps) on 16 vCPUs (AMD EPYC), summing to 3.8 min.", "r²SCAN+rVV10 relaxation in a fixed cell (48 atoms, 8 k-points, cell with vacuum, 7 steps): 7 s on one H100 GPU.", "r²SCAN+rVV10 single point with band energies, 3 runs (cell with vacuum): from 36 s (32 atoms, 25 k-points, bands at 16 k-points) to 2.7 min (64 atoms, 15 k-points, bands at 14 k-points) on 16 vCPUs (AMD EPYC), summing to 4.5 min.", "r²SCAN+rVV10 single point with band energies (8 atoms, 75 k-points, bands at 1 k-point): 8 s on 4 vCPUs (AMD EPYC).", "HSE06 single point (8 atoms, 75 k-points): 12 s on 16 vCPUs (AMD EPYC).", "HSE06 single point, 2 runs (24 atoms, 9 k-points, cell with vacuum): 5.9 to 15 min each on 16 vCPUs (AMD EPYC).", "HSE06 single point (48 atoms, 6 k-points, cell with vacuum): 3.5 h on 32 vCPUs (AMD EPYC).", "Together these used 123 vCPU-hours and 7 s of an H100.", "These runs were for 3 cuts of its faces together."]}}